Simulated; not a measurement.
{"formula": "RhZr2Te4", "space_group": "C2/m", "property": "optical response and colour of a metal", "method": {"name": "r²SCAN+rVV10", "program": "dft", "known_error": "In our tests on 21 metals, its reflectance near 633 nm missed the measured one by 4 percentage points in the median, but by 19 to 28 in copper, TiN and AuAl₂, and in an earlier test by 38 in VN."}, "notes": ["The spectrum is that of independent particles, without local fields or spin–orbit coupling. The free electrons' damping isn't calculated, but taken as 0.1 eV. The transitions between bands are smeared by 0.1 eV, and their lifetimes, which would smooth peaks and dips, are left out.", "A reflectance is a flat surface's at normal incidence, and the colour is that of its mirror reflection in daylight. They and ε are means over polarisations. The film is free-standing and has that mean ε, and the sunlight is AM1.5G. The sphere is far smaller than the wavelength, and a value for a range is a mean over photon energy.", "The lowest plasmon is taken as the first energy at which ε₁ rises through zero with an ε₂ under 2, or under 5 if that zero is sharp. The strongest peak of energy loss can lie far higher. Over 8 eV ε₁ often grazes zero, so the plasmon can be many eV wide, and another zero could have counted. Its energy hasn't been tested against measurement."], "structure": {"cell": {"a": 14.613, "b": 3.962, "c": 6.794, "beta": 116.84}, "sites": [["Rh", "2a", 0, 0, 0], ["Zr", "4i", 0.2519, 0, 0.2623], ["Te", "4i", 0.1091, 0, 0.4482], ["Te", "4i", 0.385, 0, 0.05]], "relaxed_in": "r²SCAN+rVV10", "starting_structure": "a calculated one from the Alexandria database"}, "values": {"unscreened_plasma_energy_of_free_electrons_eV": 2.75, "least_unscreened_plasma_energy_over_polarisations_eV": 2.29, "polarisation_of_plasmon_and_onset": "in the direction in which the crystal conducts best", "lowest_plasmon_eV": 18.18, "interband_onset_eV": null, "reflectance_percent": {"450 nm": 37, "550 nm": 40, "633 nm": 47, "650 nm": 48}, "permittivity_at_633_nm": {"ε1": 0.33, "ε2": 13}, "interband_ε2": {"0.5 eV": 49, "0.75 eV": 38, "1 eV": 26, "1.25 eV": 21, "1.5 eV": 17, "2 eV": 12, "3 eV": 10, "5 eV": 7.9}, "colour_CIELAB": {"L*": 70, "a*": 5, "b*": 5, "C*": 7}, "sunlight_absorbed_by_an_opaque_piece_percent": 51, "daylight_through_a_10_nm_film_percent": 38, "width_of_hyperbolic_range_eV": 0.0, "absorption_of_a_small_sphere_in_water_um2_per_um3": {"400 to 700 nm": 18, "700 to 1350 nm": 6.9}, "mean_interband_ε2_from_800_to_2500_nm": 29}, "ground_state": {"method": "r²SCAN+rVV10", "program": "dft", "energy_above_hull_meV_per_atom": 65, "magnetic_order": "none"}, "notes_on_the_results": {"notes": ["The free electrons' plasma energy is 2.75 eV (3.3 at 5° from a, 2.6 along b and 2.3 nearly perpendicular to the ab plane). The plasmon is given for light polarised in the direction in which the crystal conducts best. That polarisation's ε₁ first rises through zero at 1.42 eV, but with an ε₂ of 18 that is too damped to count as a plasmon. The lowest zero that is sharp, or has little loss, is the plasmon at 18.18 eV.", "Up to 8 eV, the mean ε₂ of the transitions between bands has a local peak of 51 at 0.6 eV. For light polarised in the direction in which the crystal conducts best, the ε₂ of the transitions between bands is already over 1 at 0.3 eV, the lowest energy that is looked at, so no onset is given. A clear window, in which it stays under 1 just above the plasmon, is looked for only where the plasmon lies under 5 eV.", "At 633 nm, by axis, ε is −1.8 + 12i along c, −0.62 + 12i along b and 3.4 + 14i perpendicular to the bc plane. Depending on the polarisation, the reflectance runs from 44 to 49%, a contrast of 4 points by the unrounded values.", "The absorption of a small sphere of it in water has no strong, clear peak between 0.5 and 5 eV, but rises to 53 μm² per μm³ by 5 eV. The sphere's plasmon needs ε₁ near −3.5 and a small ε₂.", "From 0.3 eV, the lowest energy that is looked at, to 2.20 eV, ε₁ is negative for one polarisation and positive for another, and that is the widest of several such stretches. But to count as hyperbolic it has to be larger in size than ε₂ in both, and no such range is 0.05 eV wide. Within that stretch it comes nearest at 0.41 eV, where ε is −26 + 52i along a and 16 + 31i perpendicular to the ab plane."]}, "run_times": {"this_property": ["r²SCAN+rVV10 single point with independent-particle optics (7 atoms, 384 k-points, 118 bands, k·p interpolation between the k-points): 42 s on 16 vCPUs (AMD EPYC)."]}}